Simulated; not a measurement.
{"formula": "ZnSiAs2", "space_group": "I-42d", "property": "relaxed structure and ground state", "method": {"name": "PBE", "program": "dft", "in_general": "The crystal is relaxed with density functional theory in a plane-wave PAW code, using PBE, a GGA functional, with spin. DFT starts from a learned potential's guess (PET-MAD or PET-OMat) where that lies near the starting structure, and from the starting structure too where the guess goes far. A few collinear magnetic orders are tried wherever a moment survives, and the relaxation keeps the starting symmetry unless such an order lowers it. All this is at 0 K, for perfectly ordered crystals, without zero-point energy, spin–orbit coupling, a Hubbard U or long-range dispersion forces."}, "values": {"volume_Å3_per_atom": 22.18, "density_g_per_cm3": 4.55, "formation_energy_eV_per_atom": -0.2, "band_gap_eV": 0.89, "least_direct_gap_eV": 0.89, "magnetic_order": "none"}, "structure": {"cell": {"a": 5.668, "c": 11.046}, "sites": [["Zn", "4a", 0, 0, 0], ["Si", "4b", 0, 0, 0.5], ["As", "8d", 0.2629, 0.25, 0.125]], "relaxed_in": "PBE", "starting_structure": "a calculated one from the Materials Project", "before_relaxation": {"space_group": "I-42d", "cell": {"a": 5.607, "c": 10.939}, "sites": [["Zn", "4a", 0, 0, 0], ["Si", "4b", 0, 0, 0.5], ["As", "8d", 0.2628, 0.25, 0.125]]}}, "notes_on_the_results": {"notes": ["Relaxed ZnSiAs₂: space group I-42d, 8 atoms in the primitive cell, 22.18 Å³ per atom, 4.55 g/cm³", "Neighbours: Zn has 4 As at 2.48 Å [ZnAs₄ tetrahedron]. Si has 4 As at 2.39 Å [SiAs₄ tetrahedron]. As has 2 Si at 2.39 Å and 2 Zn at 2.48 Å. The shortest Zn–Zn distance is 3.96 Å, Zn–Si 3.96 Å and Si–Si 3.96 Å.", "Formation energy: −0.200 eV per atom, from hcp Zn (space group P6_3/mmc), Si (space group Fd-3m) and grey As (space group R-3m).", "Magnetism: no moments survive from a start with parallel spins.", "Band gap (PBE): 0.89 eV, direct, at Γ."]}, "run_times": {"this_calculation": ["PBE single point, 3 runs (8 atoms): from 6 s (256 k-points) to 12 s (245 k-points) on 4 vCPUs, summing to 28 s.", "PBE relaxation, 2 runs (8 atoms): 9 s (5×5×5 k-mesh, 2 steps) and 19 s (75 k-points, 5 steps) on 4 vCPUs.", "PBE single point with band energies, 2 runs (8 atoms, 147 k-points): 4 s (bands at 3 k-points) and 22 s (bands at 70 k-points) on 4 vCPUs.", "Together these used 5.5 vCPU-minutes."]}}